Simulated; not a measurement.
{"formula": "CeSi", "space_group": "Pnma", "property": "relaxed structure and ground state", "method": {"name": "revPBE", "program": "dft", "in_general": "The crystal is relaxed with density functional theory in a plane-wave PAW code, using revPBE, a GGA functional, with spin. DFT starts from a learned potential's guess (PET-MAD or PET-OMat) where that lies near the starting structure, and from the starting structure too where the guess goes far. A few collinear magnetic orders are tried wherever a moment survives, and the relaxation keeps the starting symmetry unless such an order lowers it. All this is at 0 K, for perfectly ordered crystals, without zero-point energy, spin–orbit coupling, a Hubbard U or long-range dispersion forces."}, "notes": ["Ce's 4f electrons are in the valence. Functionals often place such levels poorly, and we haven't tested revPBE on them."], "structure": {"cell": {"a": 8.221, "b": 3.919, "c": 5.908}, "sites": [["Ce", "4c", 0.1802, 0.25, 0.1153], ["Si", "4c", 0.0342, 0.25, 0.6206]], "relaxed_in": "revPBE", "starting_structure": "a measured one from the Crystallography Open Database", "before_relaxation": {"space_group": "Pnma", "cell": {"a": 8.3, "b": 3.955, "c": 5.952}, "sites": [["Ce", "4c", 0.1794, 0.25, 0.113], ["Si", "4c", 0.0336, 0.25, 0.6205]]}}, "values": {"volume_Å3_per_atom": 23.79, "density_g_per_cm3": 5.87, "formation_energy_eV_per_atom": -0.665, "band_gap_eV": 0.0, "magnetic_order": "ferromagnetic", "net_spin_moment_μB_per_formula_unit": 0.95, "largest_atomic_spin_moment_μB": 0.73}, "measured": ["Measured at an unlisted temperature: a = 8.300 Å, b = 3.955 Å and c = 5.952 Å (Schobinger-Papamantellos and Buschow, Journal of Magnetism and Magnetic Materials 130, 242, 1994; COD 1528027). The relaxed volume is 2.6% smaller. In the measured cell, the relaxed fractional coordinates put every atom within 0.02 Å of its measured place."], "notes_on_the_results": {"notes": ["Relaxed CeSi: space group Pnma, 8 atoms in the primitive cell, 23.79 Å³ per atom, 5.87 g/cm³", "Neighbours: Ce has 7 Si at 3.06 to 3.23 Å and 8 Ce (4 at 3.73, 2 at 3.80 and 2 at 3.92 Å). Si has 2 Si at 2.49 Å (104° apart) and 7 Ce at 3.06 to 3.23 Å.", "Formation energy: −0.665 eV per atom, from fcc Ce (space group Fm-3m) and Si (space group Fd-3m).", "Magnetism: ferromagnetic, with a net moment of 0.95 μB per formula unit (μ₀M = 0.232 T). The moments within atomic spheres, whose radii are about 0.4 of each atom's shortest bond and so grow with it, are Ce 0.73 μB.", "This is the lowest state found from 14 collinear starts. On the structure relaxed from parallel spins, rougher runs with fewer k-points give the states these energies in meV per Ce, by the share of Ce–Ce pairs that are opposed: parallel, 0; half at 3.73 Å and none at 3.80 Å, +5.0; all at 3.73 Å and none at 3.80 Å (0.6 μB on Ce), +10.7; none at 3.73 Å and all at 3.80 Å (0.6 μB on Ce), +12.8. With each relaxed and with the full k-points, the best other state lies 4.8 meV per Ce higher. The list leaves out further states, from +12.8 up.", "Band gap (revPBE): none, so it is a metal. The density of states at the Fermi level, averaged over about 0.1 eV, is 2.96 per eV per atom. Its spin polarisation is 59%, in favour of the majority spin."]}, "run_times": {"this_calculation": ["revPBE single point, 13 runs (8 atoms): from 4 s (168 k-points, light settings) to 3.4 min (168 k-points, spin-polarised, light settings) on 4 vCPUs, summing to 11 min.", "revPBE single point, 9 runs (16 atoms, spin-polarised): from 11 s (90 k-points, light settings) to 2.2 min (216 k-points) on 16 vCPUs, summing to 6.0 min.", "revPBE relaxation, 2 runs (spin-polarised): 48 s (8 atoms, 210 k-points, 6 steps) and 5.6 min (16 atoms, 216 k-points, 4 steps) on 16 vCPUs.", "revPBE single point with band energies (8 atoms, 432 k-points, bands at 226 k-points, spin-polarised): 35 s on 16 vCPUs (Intel Xeon).", "Together these used 4.2 vCPU-hours."]}}